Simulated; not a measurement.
{"title": "On CuCl₂(001), one Cu atom takes 1 NMe₃", "sort": "ligand addition", "process": "A model of a step in thermal atomic layer etching. Materials and reagents are varied systematically, so this pair needn't be a known or workable etch.", "surface": "CuCl₂(001). The reacting atom is one of the top Cu atoms, chosen for its low coordination. It starts with 4 Cl as neighbours, of which no Cl is terminal.", "notation": "Each energy is that of its equation's right side less the left, so it's negative where energy is released. What isn't in square brackets is a gas. NMe₃ is trimethylamine.", "series": [{"series": "On chlorides, heavier halides and chlorinated surfaces, a metal atom takes 1 NMe₃", "what_changes": "the surface", "here": "CuCl₂(001)"}, {"series": "On CuCl₂(001), one Cu atom takes 1 of a neutral base", "what_changes": "the ligand", "here": "NMe₃"}, {"series": "On CuCl₂(001), one Cu atom takes one NMe₃ after another", "what_changes": "their number", "here": 1}], "method": {"slab": "The slab was cut from the crystal, at r²SCAN+rVV10's lattice, as a stoichiometric and nonpolar one whose ending the learned potential PET-MAD chose. Both its sides were relaxed in r²SCAN+rVV10 before its lowest atoms were held. Its ions start in high spin, all parallel. The searches for lower electronic states keep that order, and no Hubbard U is used. For this record DFT relaxed all but the 30 held atoms of the slab's 90 (Cu₃₀Cl₆₀), in a periodic cell of 13.04 by 13.04 Å at 101° (1.67 nm²) that is 27.5 Å high.", "dft": "Plane-wave PAW DFT in our DFT code, with a cutoff of 570 eV (around which the plane waves fade out), the Γ point alone, Gaussian smearing of 0.02 eV and a dipole correction. Each gas is one molecule in a box, at the same cutoff. Structures were converged on r²SCAN+rVV10's own forces, to 0.03 eV/Å unless a doubt says otherwise, by our optimiser, in which a learned potential only chooses the next point. Each energy is then a single point with a search for lower electronic states, magnetic ones included. The values in HSE06-D3(BJ), rev-vdW-DF2 and RPBE are such single points on r²SCAN+rVV10's structures, and not those methods' own minima or saddles. RPBE has no dispersion term, so can put a state that dispersion binds, as it does a large adsorbed molecule, far too high.", "search": "Each changed surface was searched with the potential PET-MAD-S 1.6, learned from r²SCAN without spin, with D3(BJ) added, in 144 to 480 relaxations from random starts, short hot dynamics, ligands placed anew and hops of anions. The lowest forms were then annealed and ranked again by a second learned potential, for further starts. Only forms in which every ligand is whole and bonded to the reacting atom, and no other metal atom has moved by over 1.6 Å, were counted. Those counts include a deeper search, from new starts and with more moves of anions, for the surface without its Cu atom and 2 Cl. The vacancy was also searched without the limit on moves, which gained 0.1 eV at most. Molecules' shapes and spins were searched with the learned potential OrbMol-v2. DFT relaxed the lowest one or few of each, and its own lowest is given. A lower form may exist.", "crystal": "The bulk crystal is CuCl₂ in the space group C2/m, relaxed in r²SCAN+rVV10, with a 7×7×4 mesh of k-points. It starts as a ferromagnet, and its largest moment in μB ends at 0.7 in HSE06-D3(BJ), 0.5 in RPBE, 0.5 in rev-vdW-DF2 and 0.6 in r²SCAN+rVV10."}, "known_errors": ["This sort of step hasn't been checked against measurements on surfaces.", "A search with twice the effort and another seed led DFT to a form of one of the changed surfaces over 0.1 eV lower in 11 of 46 repeated cases (by up to 1.33 eV). Those repeats were made without any deeper search. On halides, slabs with 1.5 to 2.1 times the atoms changed 12 cases' energies by 0.076 eV on average (2.1% of their mean size), and by at most 0.22. VASP, on the same structures and where it found the same total moments, changed 26 cases' energies by 0.035 eV on average (1.3% of their mean size), and by at most 0.18. A finer k-mesh changed 24 cases' energies by 0.007 eV on average (0.2% of their mean size), and by at most 0.08.", "With two or more ligands on the atom, one search alone can miss a far lower form. ", "Molecules and crystals passed our check of the changes between like cases, against measured or tabulated enthalpies, which include the vibrations that these energies lack. r²SCAN+rVV10's mean errors, with their shares of the enthalpies' mean size, were 0.17 eV (5%) for 19 sublimations of halides, 0.10 eV (9%) for 13 gaseous dimers and adducts, 0.31 eV (33%) for 9 gas reactions that each exchange two to four F for Cl (half of it from InF₃ alone) and 0.33 eV (35%) for 4 reactions that form gaseous acetylacetonates. In the first two groups its values mostly lie above the enthalpies. On r²SCAN+rVV10's structures the four shares were 4, 8, 50 and 52% in HSE06-D3(BJ); 11, 10, 39 and 46% in rev-vdW-DF2; 43, 42, 41 and 53% in RPBE; 4, 5, 35 and 24% in ωB97M-V.", "Energies are electronic ones, extrapolated to no smearing, with no zero-point, thermal or entropy terms and no spin–orbit coupling. They hold for this slab and coverage, and the slab's size wasn't varied for this case.", "These are differences between minima. No barrier was calculated, nor any decomposition of the ligands, and each gas is the one written molecule, though some would condense or form larger ones."], "values": [{"quantity": "energy to take up the last ligand", "definition": "[the starting surface] + NMe₃ → [the surface with 1 NMe₃ on its Cu atom]", "eV": {"r²SCAN+rVV10": -0.42, "HSE06-D3(BJ)": -0.29, "rev-vdW-DF2": -0.42, "RPBE": 0.35}, "agreement": "The 3 methods with dispersion agree on the sign, and span 0.13 eV, or 31% of r²SCAN+rVV10's value. RPBE, without dispersion, has the opposite sign to r²SCAN+rVV10."}, {"quantity": "energy for the atom to leave with its ligands", "definition": "[the surface with 1 NMe₃ on its Cu atom] → [the surface without its Cu atom and 2 Cl] + CuCl₂(NMe₃)", "eV": {"r²SCAN+rVV10": 2.42, "HSE06-D3(BJ)": 2.47, "rev-vdW-DF2": 1.96, "RPBE": 0.07}, "agreement": "The 3 methods with dispersion agree on the sign, and span 0.51 eV, or 21% of r²SCAN+rVV10's value. RPBE, without dispersion, has the same sign as r²SCAN+rVV10."}, {"quantity": "energy for the atom to leave as its plain halide", "definition": "[the starting surface] → [the surface without its Cu atom and 2 Cl] + CuCl₂", "eV": {"r²SCAN+rVV10": 3.57, "HSE06-D3(BJ)": 3.71, "rev-vdW-DF2": 2.79, "RPBE": 1.26}, "agreement": "The 3 methods with dispersion agree on the sign, and span 0.92 eV, or 26% of r²SCAN+rVV10's value. RPBE, without dispersion, has the same sign as r²SCAN+rVV10."}, {"quantity": "energy of the whole removal from this site", "definition": "[the starting surface] + NMe₃ → [the surface without its Cu atom and 2 Cl] + CuCl₂(NMe₃)", "eV": {"r²SCAN+rVV10": 1.99, "HSE06-D3(BJ)": 2.18, "rev-vdW-DF2": 1.53, "RPBE": 0.43}, "agreement": "The 3 methods with dispersion agree on the sign, and span 0.65 eV, or 33% of r²SCAN+rVV10's value. RPBE, without dispersion, has the same sign as r²SCAN+rVV10."}, {"quantity": "energy of the whole removal from the bulk crystal", "definition": "[one Cu atom's share of the bulk crystal] + NMe₃ → CuCl₂(NMe₃)", "eV": {"r²SCAN+rVV10": 0.44, "HSE06-D3(BJ)": 0.58, "rev-vdW-DF2": 0.31, "RPBE": -0.3}, "agreement": "The 3 methods with dispersion agree on the sign, and span 0.27 eV, or 61% of r²SCAN+rVV10's value. RPBE, without dispersion, has the opposite sign to r²SCAN+rVV10."}], "notes": ["In 4 of the slabs the program warned of a lower magnetic state than the order that is kept.", "In the search for the surface with 1 NMe₃ on its Cu atom, the learned potential met a form 0.22 eV below its own lowest, in which a ligand was no longer bonded to the reacting atom, and which DFT didn't calculate. That form was passed over, so the state may be metastable.", "In RPBE and rev-vdW-DF2 a slab has next to no gap where r²SCAN+rVV10 gives it one, so those values are less sure.", "HSE06-D3(BJ)'s values are less sure, since the program warned of the surface without its Cu atom and 2 Cl (lower energy magnetic state).", "rev-vdW-DF2's values are less sure, since the program warned of the starting surface, the surface with 1 NMe₃ on its Cu atom, the surface without its Cu atom and 2 Cl and CuCl₂ (lower energy magnetic state, fractionally occupied shell).", "RPBE's values are less sure, since the program warned of the starting surface, the surface with 1 NMe₃ on its Cu atom, the surface without its Cu atom and 2 Cl and CuCl₂ (lower energy magnetic state, changed orbitals)."], "states": {"about": "All of these are r²SCAN+rVV10's, unless a key names another method. An atom's number is its place in the cell, and a bonded neighbour is any atom within about 1.3 times the sum of the covalent radii. Atoms' moments are Hirshfeld's. A slab's gap and edges are those of the whole thin slab at its k-points, surface states and underside included, so they aren't the material's own. Where a molecule has no bound empty level, its LUMO is a state of its box. The dipole is the whole cell's, and is positive where its positive end is on top. Numbers differ from state to state. Positions are those of the reacting atom, its ligands and their bonded neighbours, or of the atoms around a vacancy, with the vacuum along +z.", "each": [{"state": "the starting surface", "formula": "Cu₃₀Cl₆₀", "bonded_neighbours_Å": {"Cu22": "Cl46 2.28, Cl54 2.28, Cl73 2.28, Cl81 2.28"}, "bonds_that_tie_it_to_the_surface_Å": {"Cu22": [2.28, 2.28, 2.28, 2.28]}, "bader_charges_e": {"Cu22": 1.01}, "moments_muB": {"cell": 30.0, "Cu22": 0.58, "sizes on the other Cu": "0.58 to 0.58"}, "gap_eV": {"r²SCAN+rVV10": 0.87, "HSE06-D3(BJ)": 2.53}, "band_edges_from_the_vacuum_eV": {"r²SCAN+rVV10": {"highest_filled": -7.12, "lowest_empty": -6.25}, "HSE06-D3(BJ)": {"highest_filled": -7.99, "lowest_empty": -5.46}}, "dipole_e_Å": 0.0, "positions_Å": "Cu22 5.84 7.99 13.11; Cl46 7.50 8.77 11.75; Cl54 5.40 6.21 11.75; Cl73 6.27 9.77 14.47; Cl81 4.18 7.21 14.47"}, {"state": "the surface with 1 NMe₃ on its Cu atom", "formula": "Cu₃₀C₃H₉NCl₆₀", "other_starts_relaxed_by_dft_lie_higher_by_eV": [0.14, 0.86], "bonded_neighbours_Å": {"Cu22": "N91 2.09, Cl73 2.28, Cl55 2.35, Cl81 2.40, Cl46 2.41"}, "bonds_that_tie_it_to_the_surface_Å": {"Cu22": [2.28, 2.35, 2.4, 2.41]}, "ligands'_bonds_to_metal_atoms_Å": ["NMe₃: N91–Cu22 2.09"], "rise_from_its_starting_place_Å": 1.63, "bader_charges_e": {"Cu22": 1.0, "N91": -1.02, "sum over the ligands": 0.26}, "moments_muB": {"cell": 30.0, "Cu22": 0.58, "sizes on the other Cu": "0.57 to 0.60"}, "gap_eV": {"r²SCAN+rVV10": 0.62, "HSE06-D3(BJ)": 2.29}, "band_edges_from_the_vacuum_eV": {"r²SCAN+rVV10": {"highest_filled": -5.94, "lowest_empty": -5.32}, "HSE06-D3(BJ)": {"highest_filled": -6.82, "lowest_empty": -4.54}}, "dipole_e_Å": 1.1, "positions_Å": "Cu22 6.38 8.05 14.74; Cl46 7.19 8.73 12.57; Cl55 7.93 6.28 14.60; Cl73 6.24 10.31 15.05; Cl81 4.15 7.29 14.28; N91 6.09 7.69 16.78; C92 4.96 8.48 17.31; C93 7.34 8.09 17.45; C94 5.82 6.26 17.05; H95 5.16 9.54 17.20; H96 4.84 8.25 18.37; H97 4.05 8.22 16.77; H98 8.17 7.49 17.08; H99 7.54 9.14 17.25; H100 7.24 7.94 18.53; H101 5.67 6.13 18.13; H102 6.65 5.65 16.72; H103 4.92 5.96 16.52"}, {"state": "NMe₃", "formula": "C₃H₉N", "bader_charges_e": {"N1": -1.03}}, {"state": "the surface without its Cu atom and 2 Cl", "formula": "Cu₂₉Cl₅₈", "other_starts_relaxed_by_dft_lie_higher_by_eV": [0.18, 0.59], "bonded_neighbours_Å": {"Cl53": "Cu24 2.13, Cu10 2.65", "Cl45": "Cu18 2.13, Cu6 2.65", "Cu24": "Cl53 2.13, Cl84 2.23, Cl61 2.26, Cl81 2.55", "Cu18": "Cl45 2.13, Cl69 2.23, Cl39 2.26, Cl70 2.55", "Cu10": "Cl54 2.27, Cl51 2.28, Cl62 2.29, Cl59 2.32, Cl53 2.65", "Cu6": "Cl54 2.27, Cl51 2.28, Cl46 2.29, Cl43 2.32, Cl45 2.65"}, "moments_muB": {"cell": 29.0, "sizes on the other Cu": "0.57 to 0.59"}, "gap_eV": {"r²SCAN+rVV10": 0.5, "HSE06-D3(BJ)": 2.05}, "dipole_e_Å": 0.07, "positions_Å": "Cu6 9.26 7.32 13.03; Cu10 7.19 4.78 13.03; Cu18 7.91 10.75 12.78; Cu24 3.55 5.42 12.78; Cl45 7.45 8.87 11.88; Cl53 5.30 6.25 11.88"}, {"state": "CuCl₂(NMe₃)", "formula": "CuC₃H₉NCl₂", "bonded_neighbours_Å": {"Cu1": "N4 2.00, Cl2 2.10, Cl3 2.12"}, "bader_charges_e": {"Cu1": 0.94, "Cl2": -0.6, "Cl3": -0.61, "N4": -1.03}, "moments_muB": {"molecule": 1.0, "Cu1": 0.59, "N4": 0.14, "Cl2": 0.12, "Cl3": 0.11}, "homo_lumo_gap_eV": {"r²SCAN+rVV10": 1.35, "HSE06-D3(BJ)": 3.12}, "positions_Å": "Cu1 8.95 8.67 7.97; Cl2 7.80 7.80 6.43; Cl3 10.47 10.02 8.56; N4 8.40 7.84 9.70; C5 7.31 6.86 9.52; C6 9.59 7.16 10.26; C7 7.95 8.92 10.60; H8 7.64 6.07 8.84; H9 6.45 7.35 9.08; H10 7.05 6.43 10.49; H11 9.33 6.71 11.22; H12 10.38 7.89 10.40; H13 9.92 6.39 9.57; H14 7.66 8.50 11.56; H15 7.10 9.43 10.15; H16 8.76 9.63 10.73"}, {"state": "CuCl₂", "formula": "CuCl₂", "bonded_neighbours_Å": {"Cu1": "Cl2 2.03, Cl3 2.03"}, "bader_charges_e": {"Cu1": 0.87, "Cl3": -0.43}, "moments_muB": {"molecule": 1.0, "Cu1": 0.49, "Cl2": 0.26, "Cl3": 0.26}}]}, "run_times": ["r²SCAN+rVV10 relaxation in our DFT code, with the learned potential PET-MAD choosing the steps, 11 runs (87 to 103 atoms): 189 to 2,038 s each on 16 vCPUs (AMD EPYC, Intel Xeon).", "r²SCAN+rVV10 single point in our DFT code, with a search for lower electronic states, 11 runs (87 to 103 atoms): 120 to 535 s each on 16 vCPUs (AMD EPYC, Intel Xeon).", "search for low forms with the learned potential PET-MAD and D3(BJ), 5 runs (87 to 103 atoms): 682 to 1,837 s each on 16 vCPUs (AMD EPYC).", "search for low forms with the learned potential PET-MAD and D3(BJ) (90 atoms): 885 s on 32 vCPUs (Intel Xeon).", "rev-vdW-DF2 single point in our DFT code, with a search for lower electronic states, 4 runs (87 to 103 atoms): 92 to 240 s each on 16 vCPUs (AMD EPYC, Intel Xeon).", "RPBE single point in our DFT code, with a search for lower electronic states, 4 runs (87 to 103 atoms): 75 to 253 s each on 16 vCPUs (AMD EPYC, Intel Xeon).", "HSE06-D3(BJ) single point in our DFT code, with a search for lower electronic states, 3 runs (87 to 90 atoms): 19 to 24 s each on one H200.", "anneals by molecular dynamics, and relaxations with a learned potential, and not DFT, 3 runs (87 to 103 atoms): 73 to 106 s each on one shared H100.", "HSE06-D3(BJ) single point in our DFT code, with a search for lower electronic states (103 atoms): 27 s on one H100.", "search for a molecule's low forms with the learned potential OrbMol-v2, 3 runs (3 to 16 atoms): 11 to 34 s each on 8 vCPUs (AMD EPYC).", "r²SCAN+rVV10 relaxation of a molecule in our DFT code, with the learned potential OrbMol-v2 choosing the steps, 3 runs (3 to 16 atoms): 27 to 189 s each on 16 vCPUs (AMD EPYC).", "r²SCAN+rVV10 single point of a molecule in our DFT code, with a search for lower electronic states, 2 runs (3 to 13 atoms): 40 to 78 s each on 8 vCPUs (AMD EPYC).", "rev-vdW-DF2 single point of a molecule in our DFT code, with a search for lower electronic states, 2 runs (3 to 13 atoms): 22 to 66 s each on 8 vCPUs (AMD EPYC).", "RPBE single point of a molecule in our DFT code, with a search for lower electronic states, 2 runs (3 to 13 atoms): 11 to 74 s each on 8 vCPUs (AMD EPYC).", "HSE06-D3(BJ) single point of a molecule in our DFT code, with a search for lower electronic states (13 atoms): 30 s on 8 vCPUs (AMD EPYC).", "ωB97M-V single point of a molecule in our DFT code, with a search for lower electronic states (13 atoms): 89 s on 8 vCPUs (AMD EPYC).", "r²SCAN+rVV10 single point of a molecule in our DFT code, with a search for lower electronic states (16 atoms): 78 s on 16 vCPUs (AMD EPYC).", "rev-vdW-DF2 single point of a molecule in our DFT code, with a search for lower electronic states (16 atoms): 48 s on 16 vCPUs (AMD EPYC).", "RPBE single point of a molecule in our DFT code, with a search for lower electronic states (16 atoms): 58 s on 16 vCPUs (Intel Xeon).", "HSE06-D3(BJ) single point of a molecule in our DFT code, with a search for lower electronic states (16 atoms): 14 s on one H100.", "ωB97M-V single point of a molecule in our DFT code, with a search for lower electronic states (16 atoms): 36 s on one H100.", "HSE06-D3(BJ) single point of a molecule in our DFT code, with a search for lower electronic states (3 atoms): 17 s on one H200.", "ωB97M-V single point of a molecule in our DFT code, with a search for lower electronic states (3 atoms): 19 s on one H200.", "r²SCAN+rVV10 single point of the bulk crystal in our DFT code, with a search for lower electronic states (3 atoms): 8 s on 16 vCPUs (AMD EPYC).", "rev-vdW-DF2 single point of the bulk crystal in our DFT code, with a search for lower electronic states (3 atoms): 7 s on 16 vCPUs (AMD EPYC).", "RPBE single point of the bulk crystal in our DFT code, with a search for lower electronic states (3 atoms): 7 s on 16 vCPUs (AMD EPYC).", "HSE06-D3(BJ) single point of the bulk crystal in our DFT code, with a search for lower electronic states (3 atoms): 12 s on one H100."]}